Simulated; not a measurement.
{"formula": "TlCaBr3", "space_group": "Cmcm", "property": "refractive index and optical absorption", "method": {"name": "r²SCAN+rVV10 by independent particles, moved to HSE06's gap, without excitons, local fields, phonons or spin–orbit coupling", "program": "dft", "known_error": "In our tests on 54 crystals with direct gaps over 1.2 eV, it missed the refractive index measured below the gap by 3% on average, while Abbe numbers were about a quarter too high, and absorption near the edge was often only half the measured."}, "notes": ["If p, d or f levels of Tl form a band edge, spin–orbit coupling mixes them, which can shrink the spread between polarisations.", "The onsets share the error of HSE06's gap. In our tests on ten halides of Tl or Pb, HSE06 without spin–orbit coupling missed the measured gap by 0.3 eV on average, either way.", "In our tests on five halides of Tl or Pb, HSE06's gap with the coupling was 0.4 to 1.0 eV narrower than the measured one.", "Coordinates of k are in the reciprocal axes of the conventional cell.", "The remaining notes are on the crystal's structure and ground state.", "Without spin–orbit coupling, the gap in r²SCAN+rVV10 of a halide of Tl or Pb is typically about 10% too narrow.", "With spin–orbit coupling a gap in r²SCAN+rVV10 is usually too narrow, so it needn't be nearer the real one than the gap without."], "caution": "Some of these results are doubtful; see the notes after them.", "structure": {"cell": {"a": 4.227, "b": 13.88, "c": 10.816}, "sites": [["Tl", "4c", 0, 0.2557, 0.25], ["Ca", "4a", 0, 0, 0], ["Br", "4c", 0, 0.9342, 0.25], ["Br", "8f", 0, 0.3628, 0.5492]], "relaxed_in": "r²SCAN+rVV10", "starting_structure": "a calculated one from the Materials Project"}, "values": {"refractive_index_at_long_wavelengths": 1.97, "electronic_permittivity": 3.9, "refractive_index_at_589_nm": 2.03, "refractive_index_at_589_nm_by_polarisation": {"along a": 2.03, "along b": 2.04, "along c": 2.03}, "birefringence_at_long_wavelengths": 0.01, "birefringence_at_589_nm": 0.011, "abbe_number": 24, "onset_of_direct_absorption_at_1_per_μm_eV": 4.75, "onset_above_band_gap_eV": 0.22, "onset_of_direct_absorption_at_10_per_μm_eV": 5.34, "direct_absorption_at_589_nm_per_μm": 0, "efficiency_of_an_ideal_solar_cell_0.5_μm_thick_by_direct_absorption_percent": 0.0}, "ground_state": {"method": "r²SCAN+rVV10", "program": "dft", "energy_above_hull_meV_per_atom": 0, "magnetic_order": "none"}, "notes_on_the_results": {"notes": ["Every transition is moved up by 0.50 eV, which makes the least direct gap 4.69 eV, as in HSE06. The band gap in HSE06 is 4.52 eV, and without phonons nothing is absorbed between the two.", "The transition across r²SCAN+rVV10's least direct gap, at the zone-boundary point k = (0, 1, 0), is allowed: its Kane energy 2|p|²/m is 1.50 eV, as a mean over polarisations (0.00 along a, 4.5 along b and 0.00 along c).", "Some polarisation reaches 1 per μm at 4.69 eV, and at 5.16 eV all of them do, a spread of 0.46 eV. By axis, it is first reached at 5.16 eV along a, 4.69 eV along b and 5.15 eV along c.", "Up to 12 eV, the mean ε₂, smoothed by 0.1 eV, has peaks of 9.2 at 6.4 eV and 3.4 at 10.0 eV.", "Spin–orbit coupling, which is left out, narrows the least direct gap by 0.26 eV, and may move the onsets by as much."]}, "run_times": {"this_property": ["HSE06 single point with band energies (10 atoms, 24 k-points, bands at 4 k-points): 20 s on 16 vCPUs (Intel Xeon).", "r²SCAN+rVV10 single point with independent-particle optics (10 atoms, 81 k-points, 110 bands, k·p interpolation between the k-points): 79 s on 4 vCPUs (Intel Xeon).", "r²SCAN+rVV10 single point with independent-particle optics (10 atoms, 81 k-points, 1 k-point for the optics, 37 empty bands): 30 s on 4 vCPUs (Intel Xeon).", "Together these used 13 vCPU-minutes."]}}